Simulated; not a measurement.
{"formula": "MgCdTeSe", "space_group": "R3m", "property": "point defect", "of": {"defect": "Cd vacancy"}, "method": {"name": "r²SCAN+rVV10 supercell at one k-point, searched from several starting structures in PBEsol, corrected for its size, and set against HSE06's band edges", "program": "VASP 6.6.1, with our DFT code for the band edges and the permittivity, and pydefect 0.10.1 for the correction", "known_error": "This sort of defect wasn't checked systematically, but donors' levels deeper than 0.1 eV were 0.4 eV from measured ones on average, and anion vacancies' 0.6 eV, and localised holes were up to 0.8 eV too deep; formation energies were 0.5 eV off for Schottky and Frenkel pairs, nearly all in halides, and a like calculation of neutral oxygen vacancies was 0.8 eV off."}, "notes": ["Charges from +2 to −2 were calculated, in a supercell of 48 atoms whose images lie 11.7 Å apart. There, at one mean-value k-point, away from Γ, VASP relaxed 21 defect structures with PBEsol, and then, with r²SCAN+rVV10, the best at each charge that the defect held. A relaxation stops, often at its first step in the second functional, once it is predicted to gain under 4 meV more in the first or 8 meV in the second, and that gain is counted. One that runs out of steps may have up to 50 meV left. The size correction (after Kumagai and Oba) uses a static permittivity of 8.5.", "At a charge of 0 or above, the vacancy's holes can bond the anions around it in many ways. So further starting structures brought those anions together, or moved one towards the empty site. The most promising new structures, if any, were also relaxed in r²SCAN+rVV10, and count where it finds them clearly lower. A still lower one isn't ruled out.", "Only the nearest neighbours are listed, so longer bonds may be left out.", "The remaining notes are on the crystal's structure and ground state.", "The gap in r²SCAN+rVV10 is typically 20 to 30% too narrow, by our tests.", "With spin–orbit coupling a gap in r²SCAN+rVV10 is usually too narrow, so it needn't be nearer the real one than the gap without."], "caution": "Some of these results are doubtful; see the notes after them.", "structure": {"cell": {"a": 4.409, "c": 21.656}, "sites": [["Mg", "3a", 0, 0, 0], ["Cd", "3a", 0, 0, 0.4864], ["Te", "3a", 0, 0, 0.8709], ["Se", "3a", 0, 0, 0.364]], "relaxed_in": "r²SCAN+rVV10", "starting_structure": "a calculated one from the Alexandria database"}, "values": {"host_band_gap_eV": 1.83, "stable_charges": [0, -1, -2], "further_charges_may_be_stable": true, "transition_levels": [{"charges": "0/-1", "above_valence_band_eV": null, "below_conduction_band_eV": null}, {"charges": "-1/-2", "above_valence_band_eV": 1.07, "below_conduction_band_eV": 0.76}], "formation_energy_with_fermi_level_at_valence_band_top_eV": {"+2": 1.73, "0": null, "-1": 1.83, "-2": 2.9}, "formation_energy_with_fermi_level_in_mid_gap_eV": 0.92, "growth_for_these_energies": {"favours_the_defect": "most", "chemical_potentials_from_elements_at_0_K_eV": {"Cd": -1.03}, "in_equilibrium_with": ["the phases into which the crystal would decompose, in its place", "elemental Te", "solid CdTe from the Materials Project"]}, "opposite_growth": {"chemical_potentials_from_elements_at_0_K_eV": {"Cd": 0.0}, "in_equilibrium_with": ["the phases into which the crystal would decompose, in its place", "elemental Cd"], "adds_to_formation_energy_eV": 1.03}, "unpaired_electrons": {"-1": 1, "-2": 0}}, "ground_state": {"method": "r²SCAN+rVV10", "program": "our DFT code", "energy_above_hull_meV_per_atom": 72, "magnetic_order": "none"}, "notes_on_the_results": {"notes": ["Aligned by the mean electrostatic potential, HSE06's valence-band top lies 0.24 eV below r²SCAN+rVV10's, and its conduction-band bottom 0.10 eV above r²SCAN+rVV10's, whose gap is 1.48 eV with the supercell's settings. These values leave out spin–orbit coupling, which narrows the ground state's gap by 0.26 eV. Unless it is said below, a deep level stays put while those edges move, so its depth changes by that edge's shift.", "The level (0/−1) isn't given: a further hole may well be held like the one before it, but this method can't show how deeply. At the level (−1/−2) the hole is localised on a single Te (one with 2 Cd and 1 Mg neighbours), though it is at the point of spreading. Its energy is taken from the orbital that it empties, in the distorted cell with that orbital filled, since r²SCAN would spread it out, and moves with the valence-band top from r²SCAN to HSE06. In our tests holes that spread this far over their neighbours came out 0.2 to 0.3 eV too deep in a cell of the usual size. It isn't known whether the defect can turn positive.", "At a charge of −2, its nearest Se (at first 2.65 Å away) moves about 0.05 Å inwards, and its 3 nearest Te (at first 2.78 Å away) move about 0.35 Å inwards. At a charge of −1 the defect has the localised hole. 49% of its orbital is on one Te, with 17% in all on two more Te nearby. The first Te's 2 bonds to Cd, of 2.73 Å, lengthen by 0.09 Å, and its bond to Mg, of 2.75 Å, lengthens by 0.11 Å.", "At a charge of +2 it or the atoms near it can rearrange, but the best such structure that was found misses being stable by 0.01 eV where it comes nearest: one Te atom nearby moves 2.0 Å towards the site, and then has 2 Te at 2.79 Å and 1 Mg at 3.34 Å.", "These energies put the crystal 72 meV per atom above its competing phases of other formulas, so it is taken as level with them, which narrows the chemical potentials' range or fixes them.", "The following capture's numbers are only for information, and aren't settled, since the carrier is loosely trapped, and in GaN such a one's emission came out 0.8 eV too low. At a charge of −1 the defect can capture an electron from the conduction-band bottom, which frees 0.76 eV. The atoms then move, by 6.9 amu^½ Å in mass-weighted distance, and give 0.30 eV to phonons, so the emission peaks at 0.46 eV. Of that relaxation, 0.07 eV is the correction for the cell's size, mostly for the ions' polarisation beyond it. The motion and its forces are only those within the cell. By the forces that set off that motion, the phonons' mean energy is 17 meV, and so the Huang–Rhys factor is 18. That makes the band 0.17 eV wide at half its height in the cold, and 0.30 eV at 300 K. The two states' parabolas cross 0.17 eV up, which is the classical barrier to capture without light. Any error in HSE06's gap passes into these energies.", "These further numbers aren't settled. By r²SCAN+rVV10's own states, at +2, +1, 0, −1 and −2, without the trapped one, (0/−1) lies 0.19 eV inside the valence band, and (+2/−1) lies 0.08 eV above the valence-band top. A carrier in a wide orbital is counted from its band edge there, and moves with it from r²SCAN to HSE06. The energy of so spread a hole depends on the cell. At its one k-point, the perfect crystal's highest filled level lies 0.23 eV below the valence-band top.", "These numbers aren't settled, and are only for information. With the Fermi level at the valence-band top, the formation energy came out at 1.72 eV or less at a charge of 0. A bound isn't a run's energy, but that of the next charge with a weakly bound carrier added.", "With the Fermi level at the valence-band top, the formation energy is 2.01 eV at a charge of +1. By these runs that charge is never stable, and in a larger cell the defect may not keep it.", "With the Fermi level less than 0.38 eV below the conduction-band bottom its energy is below zero, so it would form until it had pushed the Fermi level back. No growth is in equilibrium with so unstable a crystal. Its own atoms' chemical potentials are on average 0.07 eV higher than those that are used, and one element's may be many times that, which would shift the formation energies, but not the levels."]}, "run_times": {"this_property": ["Our DFT code, r²SCAN single point, 2 runs (4 atoms): 7 s (108 k-points) and 10 s (338 k-points) on 4 vCPUs (AMD EPYC).", "Our DFT code, r²SCAN single point with band energies, 2 runs (4 atoms, 108 k-points): 6 s (bands at 3 k-points) and 11 s (bands at 68 k-points) on 4 vCPUs (AMD EPYC).", "Our DFT code, HSE06 single point (4 atoms, 108 k-points): 18 s on 16 vCPUs (AMD EPYC).", "Our DFT code, r²SCAN single point with band energies (4 atoms, 196 k-points, bands at 4 k-points): 11 s on 4 vCPUs (Intel Xeon Platinum 8124M).", "Our DFT code, r²SCAN DFPT Γ-point phonons, permittivity and Born charges with their ground state (4 atoms, 108 k-points, 256-point k-mesh for the density and further k-points of its own for the field's response): 78 s on 4 vCPUs (Intel Xeon 6975P-C).", "pydefect, finite-size charge corrections, 23 runs: 2 to 3 s each on 4 vCPUs, summing to 51 s.", "Its runs, timed or not, include those on the perfect crystal, and any on an element, but not those behind its hull of competing phases."]}}